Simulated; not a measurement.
{"formula": "C6H8N12Zn", "space_group": "P-1", "property": "electric field gradients and quadrupole couplings", "method": {"name": "r²SCAN+rVV10", "program": "dft", "known_error": "In our tests on 74 crystals, 83 quadrupole couplings of various elements lay typically 10% from the measured ones, and within 25% four times in five, though small ones can be far off."}, "notes": ["The gradients are for atoms at rest. Vzz is the tensor's principal value of largest size. A coupling is the size of eQVzz/h, for the isotope's tabulated quadrupole moment Q (Stone, IAEA, INDC(NDS)-0833, 2021). A site's number counts its element's sites in the structure's order.", "Our tests had no ²H, and no ¹⁴N in a molecule. Where water or a CH₃, NH₃ or NH₄ group turns, a measured coupling is an average, and can be far smaller.", "The remaining notes are on the crystal's structure and ground state.", "r²SCAN makes azides too stable beside N₂. So an azide can seem stable though the real one would release energy by giving off N₂.", "The gap in r²SCAN+rVV10 is typically 20 to 30% too narrow, by our tests."], "caution": "Some of these results are doubtful; see the notes after them.", "values": {"sites": {"Zn": {"Vzz_1e21_V_per_m2": -3.53, "asymmetry": 0.57, "isotope": "67Zn", "quadrupole_coupling_size_MHz": 10.4, "highest_NQR_line_MHz": 2.96}, "C1": {"Vzz_1e21_V_per_m2": -2.81, "asymmetry": 0.39}, "C2": {"Vzz_1e21_V_per_m2": 3.65, "asymmetry": 0.37}, "C3": {"Vzz_1e21_V_per_m2": -2.53, "asymmetry": 0.55}, "C4": {"Vzz_1e21_V_per_m2": 3.68, "asymmetry": 0.47}, "C5": {"Vzz_1e21_V_per_m2": -2.31, "asymmetry": 0.36}, "C6": {"Vzz_1e21_V_per_m2": -2.74, "asymmetry": 0.5}, "N1": {"Vzz_1e21_V_per_m2": 2.89, "asymmetry": 0.34, "Vzz_axis": "towards a neighbouring N", "isotope": "14N", "quadrupole_coupling_size_MHz": 1.43, "highest_NQR_line_MHz": 1.19}, "N2": {"Vzz_1e21_V_per_m2": -1.11, "asymmetry": 0.19, "Vzz_axis": "at 13° to its shortest bond (to N)", "isotope": "14N", "quadrupole_coupling_size_MHz": 0.547, "highest_NQR_line_MHz": 0.437}, "N3": {"Vzz_1e21_V_per_m2": 7.14, "asymmetry": 0.17, "Vzz_axis": "towards a neighbouring N", "isotope": "14N", "quadrupole_coupling_size_MHz": 3.53, "highest_NQR_line_MHz": 2.8}, "N4": {"Vzz_1e21_V_per_m2": 5.96, "asymmetry": 0.1, "Vzz_axis": "towards a neighbouring N", "isotope": "14N", "quadrupole_coupling_size_MHz": 2.95, "highest_NQR_line_MHz": 2.29}, "N5": {"Vzz_1e21_V_per_m2": -4.94, "asymmetry": 0.51, "Vzz_axis": "at 52° to its shortest bond (to C)", "isotope": "14N", "quadrupole_coupling_size_MHz": 2.44, "highest_NQR_line_MHz": 2.14}, "N6": {"Vzz_1e21_V_per_m2": -5.78, "asymmetry": 0.7, "Vzz_axis": "at 90° to its shortest bond (to C)", "isotope": "14N", "quadrupole_coupling_size_MHz": 2.86, "highest_NQR_line_MHz": 2.64}, "N7": {"Vzz_1e21_V_per_m2": -1.05, "asymmetry": 0.25, "Vzz_axis": "towards a neighbouring N", "isotope": "14N", "quadrupole_coupling_size_MHz": 0.52, "highest_NQR_line_MHz": 0.422}, "N8": {"Vzz_1e21_V_per_m2": -8.74, "asymmetry": 0.83, "Vzz_axis": "at 33° to its shortest bond (to C)", "isotope": "14N", "quadrupole_coupling_size_MHz": 4.32, "highest_NQR_line_MHz": 4.13}, "N9": {"Vzz_1e21_V_per_m2": -4.56, "asymmetry": 0.58, "Vzz_axis": "at 53° to its shortest bond (to C)", "isotope": "14N", "quadrupole_coupling_size_MHz": 2.25, "highest_NQR_line_MHz": 2.02}, "N10": {"Vzz_1e21_V_per_m2": -1.79, "asymmetry": 0.15, "Vzz_axis": "at 89° to its shortest bond (to N)", "isotope": "14N", "quadrupole_coupling_size_MHz": 0.886, "highest_NQR_line_MHz": 0.699}, "N11": {"Vzz_1e21_V_per_m2": -8.89, "asymmetry": 0.82, "Vzz_axis": "at 33° to its shortest bond (to C)", "isotope": "14N", "quadrupole_coupling_size_MHz": 4.4, "highest_NQR_line_MHz": 4.2}, "N12": {"Vzz_1e21_V_per_m2": -5.8, "asymmetry": 0.64, "Vzz_axis": "at 86° to its shortest bond (to C)", "isotope": "14N", "quadrupole_coupling_size_MHz": 2.87, "highest_NQR_line_MHz": 2.61}, "H1": {"Vzz_1e21_V_per_m2": 2.63, "asymmetry": 0.07, "isotope": "2H", "quadrupole_coupling_size_MHz": 0.182, "highest_NQR_line_MHz": 0.14}, "H2": {"Vzz_1e21_V_per_m2": 2.55, "asymmetry": 0.07, "isotope": "2H", "quadrupole_coupling_size_MHz": 0.176, "highest_NQR_line_MHz": 0.135}, "H3": {"Vzz_1e21_V_per_m2": 2.67, "asymmetry": 0.08, "isotope": "2H", "quadrupole_coupling_size_MHz": 0.184, "highest_NQR_line_MHz": 0.142}, "H4": {"Vzz_1e21_V_per_m2": 2.77, "asymmetry": 0.07, "isotope": "2H", "quadrupole_coupling_size_MHz": 0.191, "highest_NQR_line_MHz": 0.147}, "H5": {"Vzz_1e21_V_per_m2": 2.65, "asymmetry": 0.07, "isotope": "2H", "quadrupole_coupling_size_MHz": 0.183, "highest_NQR_line_MHz": 0.141}, "H6": {"Vzz_1e21_V_per_m2": 2.87, "asymmetry": 0.08, "isotope": "2H", "quadrupole_coupling_size_MHz": 0.198, "highest_NQR_line_MHz": 0.152}, "H7": {"Vzz_1e21_V_per_m2": 2.69, "asymmetry": 0.08, "isotope": "2H", "quadrupole_coupling_size_MHz": 0.186, "highest_NQR_line_MHz": 0.143}, "H8": {"Vzz_1e21_V_per_m2": 2.83, "asymmetry": 0.07, "isotope": "2H", "quadrupole_coupling_size_MHz": 0.195, "highest_NQR_line_MHz": 0.15}}}, "structure": {"cell": {"a": 7.409, "b": 8.668, "c": 9.146, "alpha": 95.71, "beta": 104.56, "gamma": 101.75}, "sites": [["Zn", "2i", 0.1441, 0.1675, 0.4623], ["C", "2i", 0.141, 0.9009, 0.2171], ["C", "2i", 0.1478, 0.7345, 0.979], ["C", "2i", 0.2505, 0.1272, 0.1621], ["C", "2i", 0.3391, 0.7054, 0.9657], ["C", "2i", 0.4065, 0.2005, 0.7844], ["C", "2i", 0.4588, 0.4143, 0.6907], ["N", "2i", 0.0088, 0.4347, 0.7033], ["N", "2i", 0.0761, 0.4724, 0.3413], ["N", "2i", 0.1324, 0.9144, 0.5518], ["N", "2i", 0.1666, 0.3789, 0.3813], ["N", "2i", 0.1875, 0.056, 0.2718], ["N", "2i", 0.1748, 0.8816, 0.081], ["N", "2i", 0.2506, 0.8362, 0.5675], ["N", "2i", 0.2454, 0.0249, 0.0436], ["N", "2i", 0.3495, 0.2621, 0.6583], ["N", "2i", 0.3686, 0.7663, 0.5828], ["N", "2i", 0.4204, 0.5511, 0.1713], ["N", "2i", 0.4573, 0.6883, 0.1127], ["H", "2i", 0.0595, 0.7432, 0.8666], ["H", "2i", 0.0841, 0.8024, 0.2697], ["H", "2i", 0.0714, 0.6386, 0.0253], ["H", "2i", 0.2984, 0.2549, 0.171], ["H", "2i", 0.3129, 0.5965, 0.8853], ["H", "2i", 0.3499, 0.0827, 0.8055], ["H", "2i", 0.4183, 0.8051, 0.926], ["H", "2i", 0.4448, 0.499, 0.6124]], "relaxed_in": "r²SCAN+rVV10", "starting_structure": "a measured one from the Crystallography Open Database"}, "ground_state": {"method": "r²SCAN+rVV10", "program": "dft", "energy_above_hull_meV_per_atom": 282, "magnetic_order": "none"}, "notes_on_the_results": {"notes": ["By Löwdin's projections, N11's p orbital along the axis of Vzz holds 1.55 electrons, and the two across it 1.12 each on average; N3's p orbital along the axis of Vzz holds 1.17 electrons, and the two across it 1.47 each on average; N8's p orbital along the axis of Vzz holds 1.55 electrons, and the two across it 1.13 each on average. These counts move charge from anions to cations, so they compare only between sites with like neighbours, and to about 0.03 electron. In our tests such counts followed large changes of a gradient, but not always those of about 10%.", "Where the asymmetry is near 1, Vzz's sign and axis say little."]}, "run_times": {"this_property": ["r²SCAN+rVV10 single point with electric field gradients (54 atoms, 80 k-points): 26 s on 16 vCPUs (AMD EPYC).", "r²SCAN+rVV10 single point (54 atoms, 80 k-points): 41 s on 16 vCPUs (AMD EPYC).", "Together these used 18 vCPU-minutes."]}}